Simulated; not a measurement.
{"formula": "Hg2Cd2ZnSe5", "space_group": "I-4m2", "property": "piezoelectric response", "method": {"name": "r²SCAN+rVV10, from the Berry phases and stresses of strained cells, the Born charges and the vibrations at Γ, at 0 K, with the response to a field in r²SCAN", "program": "dft", "known_error": "In our tests of r²SCAN on three crystals like wurtzite, d₃₃ was 2 to 20% from the measured one, and a soft crystal's coefficients, or those whose electrons' and atoms' parts largely cancel, can be much further off."}, "notes": ["The coefficients are the independent ones of one domain, in Voigt's notation, with x along a and y in the plane of a and b. e is for a held strain, and d for a free crystal.", "The values leave out spin–orbit coupling.", "The remaining notes are on the crystal's structure and ground state.", "The ground state's two gaps alone don't show whether spin–orbit coupling has inverted the bands."], "caution": "Some of these results are doubtful; see the notes after them.", "values": {"largest_longitudinal_e_C_per_m2": null, "largest_longitudinal_d_pC_per_N": null, "largest_shear_d_pC_per_N": null, "size_of_hydrostatic_d_pC_per_N": null, "largest_longitudinal_g_mV_m_per_N": null, "largest_thickness_coupling_k2_percent": null, "largest_shear_thickness_coupling_k2_percent": null, "largest_clamped_film_e31f_C_per_m2": null, "largest_harvesting_figure_GPa": null, "e_C_per_m2": null, "d_pC_per_N": null}, "structure": {"cell": {"a": 4.239, "c": 30.427}, "sites": [["Hg", "4e", 0, 0, 0.1977], ["Cd", "4e", 0, 0, 0.406], ["Zn", "2a", 0, 0, 0], ["Se", "2c", 0, 0.5, 0.25], ["Se", "4f", 0, 0.5, 0.0424], ["Se", "4f", 0, 0.5, 0.6452]], "relaxed_in": "r²SCAN+rVV10", "starting_structure": "a calculated one, made by putting other elements into a structure from the Materials Project or the Crystallography Open Database and relaxing it with the learned potential PET-OMat"}, "ground_state": {"method": "r²SCAN+rVV10", "program": "dft", "energy_above_hull_meV_per_atom": 23, "magnetic_order": "none"}, "notes_on_the_results": {"notes": ["The numbers that follow are only as calculated, and are too unsure to count as results. In r²SCAN+rVV10 the least direct gap is only 0.28 eV, which is too small for us to rely on the response to a field.", "Piezoelectric stress coefficients, with x along a and y in the plane of a and b: e₁₅ = −0.31 and e₃₁ = −0.22 C/m². Strain coefficients, for a free crystal, as calculated but too unsure to count: d₁₅ = −14.3 and d₃₁ = −4.7 pC/N.", "Elastic constants, with the atoms free and no field: C₁₁ = 81.7, C₁₂ = 35.2, C₁₃ = 50.9, C₃₃ = 70.2, C₄₄ = 21.7 and C₆₆ = 8.8 GPa.", "The longitudinal e is largest in size along (x, y, z) = (0.82, 0.00, 0.58), at −0.32 C/m². Of that, +0.93 comes from the electrons with the atoms held, and −1.25 from the atoms' shifts.", "A plate's most nearly longitudinal thickness vibration has a coupling k² of up to 0.9%, with the plate's normal along (x, y, z) = (0.81, 0.00, 0.59). Along it, the static permittivity with the cell held is 15.4, and the stiffness against stretching is 86 GPa. A shear thickness vibration's k² is too unsure to count as a result, since a small error in the forces would change it by more than a quarter.", "In a film that its substrate holds in the plane, the transverse coefficient e₃₁,f, which is the charge on its faces for a stretch in the plane, is up to 0.35 C/m² in size, with the film's normal along (x, y, z) = (0.81, 0.00, 0.59). With that normal, e₃₁,f is +0.35 C/m² for a stretch along (x, y, z) = (−0.59, 0.00, 0.81), against +0.29 for one across that. Of the +0.35, −0.95 comes from the electrons with the atoms held, and +1.30 from the atoms' shifts, to which the vibration at 135 cm⁻¹ (77% Se and 20% Hg, by kinetic energy) gives +0.69. The harvesting figure e₃₁,f²/ε is up to 0.9 GPa, with the normal along (x, y, z) = (0.80, 0.00, 0.60), where the film's relative permittivity is 15.5.", "In size, the largest longitudinal d is 7.3 pC/N, along (x, y, z) = (0.82, 0.00, 0.58). The largest voltage coefficient g of a plate with electrodes on its faces, which is d over the free crystal's permittivity, both along its normal, is 52.3 mV m/N, along (x, y, z) = (0.79, 0.00, 0.61). The largest shear coefficient of any cut is 14.3 pC/N in size, with the field along a, and the shear in a plane that contains the field. The crystal isn't polar, so an equal pressure on all sides gives no polarisation.", "Those oversensitive figures came out as follows: the shear k² 2.9%.", "The electrons' and the atoms' parts largely cancel, so e and the figures that follow from it are rough.", "The remaining notes are on the crystal's structure and ground state.", "In r²SCAN+rVV10, a gap as narrow as this crystal's is often half the real one, or less."]}, "run_times": {"this_property": ["r²SCAN+rVV10 finite-difference Γ-point phonons with their ground state (10 atoms, 243 k-points): 11 s on one H100 GPU.", "r²SCAN DFPT permittivity and Born charges with their ground state (10 atoms, 243 k-points, 243-point k-mesh for the density and further k-points of its own for the field's response): 7.0 min on 4 vCPUs (Intel Xeon Platinum 8488C).", "r²SCAN+rVV10 single point with Berry-phase polarisation, 5 runs (10 atoms, 11×11×11 k-mesh): 2.9 to 6.0 min each on 16 vCPUs, summing to 22 min.", "Together these used 6.4 vCPU-hours and 11 s of an H100."]}}